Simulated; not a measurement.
{"series": "Crystals of Ce with 3 ligands bound by 5 C", "what_changes": "the ligands, or the crystal's form", "about": "These values are gathered from the members' own records, and the series may have further members that aren't given here. A pair of members is compared in the methods that have both. The methods disagree on it if two put it in opposite orders, each by more than any stated margin, and it's otherwise too close to tell if one is within that margin. Signs are counted likewise. A percentage is null where the mean size is within the margin. Agreement between methods doesn't show that they're right.", "quantities": [{"quantity": "the static energy of sublimation, in kJ/mol", "methods_and_checks": ["Plane-wave PAW DFT in VASP 6.6.1, at 520 eV, without spin–orbit coupling. rev-vdW-DF2 relaxed the crystal, with its cell and in its starting symmetry unless a mode at Γ proved clearly unstable, and the free molecule. r²SCAN-D4, r²SCAN+rVV10 and, in all but the dearest crystals, PBE0-D4 are single points on those structures. The compound is taken to stay this crystal and to evaporate whole: melting, other crystal forms, the loss of a ligand and decomposition weren't calculated, so a value doesn't show that it can be sublimed. In a check against measurements, rev-vdW-DF2 met our marks for enthalpies and temperatures, but missed our mark for changes between like compounds. They're mostly halides, carbonyls, cyclopentadienyls and β-diketonates, with no amide or alkoxide. Some vibrations, single points and gases' shapes were redone after its first scores. On 69 measured crystals the enthalpy's mean error was 13% in rev-vdW-DF2, 13% in r²SCAN-D4, 19% in r²SCAN+rVV10 and 11% in PBE0-D4, with biases of +8%, +3%, +17% and +3%. Part of that is the measurements', as two of one compound differ by 13% on average, in the 39 that have several. In rev-vdW-DF2 the change between 92 like pairs was off by 14 kJ/mol (81% of its mean size), with the right sign in 40 of the 53 changes of 10 kJ/mol or more. On 29, the kelvins at which a measured pressure is reached were off by 8%, 12%, 8% and 12%, in that order of methods, and the pressures by a mean 1.0, 1.6, 1.0 and 1.7 powers of ten. For the 16 metal-organics, hypothetical packings included, log10 of the calculated pressure over the measured one averaged +1.2, +1.9, +0.1 and +2.4, and 9 M(acac)3's entropies of sublimation were 12 to 20% too high, which r²SCAN+rVV10's high enthalpies offset. Hypothetical packings were off by 24% in 25 enthalpies and 15% in 6 temperatures, in rev-vdW-DF2. The worst temperature, ZrBr4's, was off by -44%."], "members": [{"member": "Ce(C5HMe4)3 (C5HMe4 is Cc1c(C)c(C)[cH-]c1C) in R-3, COD 4333136", "rev-vdW-DF2": 154.3, "r²SCAN-D4": 135.7, "r²SCAN+rVV10": 160.7, "PBE0-D4": 126.6}, {"member": "Ce(C13H23)3 (C13H23 is C=C(C=C([CH2-])C(C)(C)C)C(C)(C)C) in P-1, COD 7047472", "rev-vdW-DF2": 173.0, "r²SCAN-D4": 146.5, "r²SCAN+rVV10": 176.8, "PBE0-D4": 137.7}], "agreement": {"margin": 2.0, "all methods": {"on_each_member's_sign": {"agree": 2, "disagree": 0}, "on_each_pair's_order": {"agree": 1, "disagree": 0}}, "r²SCAN-D4 against rev-vdW-DF2": {"on_each_member's_sign": {"agree": 2, "disagree": 0}, "on_each_pair's_order": {"agree": 1, "disagree": 0}, "mean_difference": -22.6, "mean_absolute_difference_as_percent_of_the_mean_size": 13.8, "mean_absolute_difference_in_changes_between_members_as_percent_of_their_mean_size": 42.2}, "r²SCAN+rVV10 against rev-vdW-DF2": {"on_each_member's_sign": {"agree": 2, "disagree": 0}, "on_each_pair's_order": {"agree": 1, "disagree": 0}, "mean_difference": 5.1, "mean_absolute_difference_as_percent_of_the_mean_size": 3.1, "mean_absolute_difference_in_changes_between_members_as_percent_of_their_mean_size": 13.9}, "PBE0-D4 against rev-vdW-DF2": {"on_each_member's_sign": {"agree": 2, "disagree": 0}, "on_each_pair's_order": {"agree": 1, "disagree": 0}, "mean_difference": -31.5, "mean_absolute_difference_as_percent_of_the_mean_size": 19.2, "mean_absolute_difference_in_changes_between_members_as_percent_of_their_mean_size": 40.6}}}]}